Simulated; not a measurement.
{"formula": "C12H18Al2Cl6S2", "space_group": "C2/c", "property": "point defect", "of": {"defect": "Al vacancy"}, "method": {"name": "r²SCAN+rVV10 supercell at one k-point, searched from several starting structures in PBEsol, corrected for its size, and set against HSE06's band edges", "program": "VASP 6.6.1, with our DFT code for the band edges and the permittivity, and pydefect 0.10.1 for the correction"}, "notes": ["Charges from +3 to −1 were calculated, in a supercell of 80 atoms whose images lie 10.6 Å apart. There, at one mean-value k-point, away from Γ, VASP relaxed nine defect structures with PBEsol, and then, with r²SCAN+rVV10, the best at each charge that the defect held. A relaxation stops, often at its first step in the second functional, once it is predicted to gain under 4 meV more in the first or 8 meV in the second, and that gain is counted. One that runs out of steps may have up to 50 meV left. The size correction (after Kumagai and Oba) uses a static permittivity of 3.1 to 3.6 by axis.", "The remaining notes are on the crystal's structure and ground state.", "In a crystal of molecules, the gap in r²SCAN+rVV10 was typically 35 to 45% narrower than by G₀W₀ in our tests."], "caution": "Some of these results are doubtful; see the notes after them.", "structure": {"cell": {"a": 18.17, "b": 10.844, "c": 13.141, "beta": 127.4}, "sites": [["Al", "8f", 0.1364, 0.1983, 0.2145], ["C", "8f", 0.0261, 0.1825, 0.7267], ["C", "8f", 0.0281, 0.4059, 0.7307], ["C", "8f", 0.0481, 0.0659, 0.6894], ["C", "8f", 0.0541, 0.2946, 0.7086], ["C", "8f", 0.1721, 0.5109, 0.0601], ["C", "8f", 0.2415, 0.0659, 0.8824], ["H", "8f", 0.0116, 0.0043, 0.8645], ["H", "8f", 0.0505, 0.5077, 0.216], ["H", "8f", 0.0711, 0.0855, 0.6313], ["H", "8f", 0.0952, 0.2941, 0.674], ["H", "8f", 0.1137, 0.4485, 0.0235], ["H", "8f", 0.1783, 0.4296, 0.6319], ["H", "8f", 0.1562, 0.5674, 0.9805], ["H", "8f", 0.2485, 0.1299, 0.9518], ["H", "8f", 0.224, 0.1174, 0.7992], ["S", "8f", 0.1393, 0.0273, 0.3265], ["Cl", "8f", 0.0052, 0.2511, 0.3969], ["Cl", "8f", 0.1742, 0.1346, 0.099], ["Cl", "8f", 0.2298, 0.329, 0.3543]], "relaxed_in": "r²SCAN+rVV10", "starting_structure": "a measured one from the Crystallography Open Database"}, "values": {"stable_charges": null, "transition_levels": null, "formation_energy_with_fermi_level_at_valence_band_top_eV": null, "formation_energy_with_fermi_level_in_mid_gap_eV": null}, "ground_state": {"method": "r²SCAN+rVV10", "program": "our DFT code", "energy_above_hull_meV_per_atom": 57, "magnetic_order": "none"}, "notes_on_the_results": {"notes": ["The band edges are HSE06's, by our DFT code, 5.2 eV apart. Aligned by the mean electrostatic potential, HSE06's valence-band top lies 0.38 eV below r²SCAN+rVV10's, and its conduction-band bottom 0.38 eV above r²SCAN+rVV10's, whose gap is 4.44 eV with the supercell's settings. Unless it is said below, a deep level stays put while those edges move, so its depth changes by that edge's shift.", "The defect's levels aren't settled, since at a charge of +3, +1 and −1 the whole cell rearranged.", "These further numbers aren't settled. States at a charge of +1 and −1 aren't counted, since the whole cell rearranged. If they are counted, then by r²SCAN+rVV10's own states, at +1 and −1, (+1/−1) lies 1.64 eV above the valence-band top. The formation energy in mid-gap is then 3.97 eV, under the conditions of growth that favour the defect most.", "The remaining notes are on the crystal's structure and ground state.", "The crystal's relaxation moved far from the starting structure.", "Its volume ends 8% smaller than in the measured structure from which it began. The calculation leaves out thermal and zero-point expansion."], "on_the_method": {"known_error": "This sort of defect wasn't checked systematically, but donors' levels deeper than 0.1 eV were 0.4 eV from measured ones on average, and anion vacancies' 0.6 eV; formation energies were 0.5 eV off for Schottky and Frenkel pairs, nearly all in halides, and a like calculation of neutral oxygen vacancies was 0.8 eV off."}}, "run_times": {"this_property": ["Our DFT code, r²SCAN single point, 2 runs (80 atoms): 9 s (16 k-points) and 35 s (45 k-points) on 16 vCPUs.", "Our DFT code, r²SCAN single point with band energies, 4 runs (80 atoms): from 20 s (3×3×3 k-mesh, bands at 4 k-points) to 49 s (16 k-points, bands at 48 k-points) on 16 vCPUs (Intel Xeon), summing to 2.1 min.", "Our DFT code, HSE06 single point with band energies (80 atoms, 9 k-points, bands at 3 k-points): 4.8 min on 32 vCPUs (Intel Xeon).", "Our DFT code, r²SCAN DFPT Γ-point phonons, permittivity and Born charges with their ground state (80 atoms, 16 k-points, further k-points of its own for the field's response): 2.6 min on 16 vCPUs (AMD EPYC).", "pydefect, finite-size charge corrections, 15 runs: 2 to 3 s each on 4 vCPUs (AMD EPYC), summing to 31 s.", "Its runs, timed or not, include those on the perfect crystal, and any on an element, but not those behind its hull of competing phases."]}}